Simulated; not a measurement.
{"formula": "KBaVF6", "space_group": "P3m1", "property": "magnetic ordering temperature, exchange couplings and magnons", "method": {"name": "r²SCAN+U (U = 1 eV on V) fit to collinear orders' energies, with a classical Monte Carlo", "program": "The DFT code and UppASD 6.0.2", "known_error": "On oxides and fluorides with a U it was mostly too low, and came within a quarter of the measured ordering temperature for 7 of 9 in our first test but only 1 of 11 in a second, where it gave 0.1 to 2 times the measured one, and it was far too high for a ferromagnetic iodide."}, "notes": ["These values belong to the calculated collinear order, which may well not be the real one, and another order would have others.", "The couplings are from the energies of collinear orders, with the relaxed crystal held. 14 runs were made, in cells of up to 36 atoms. The k-meshes have 24 to 48 points.", "The model leaves out anisotropy, which can hold a collinear order against a small gain.", "The Curie–Weiss temperature is much rougher than an ordering temperature, and can have the wrong sign where couplings compete.", "A coupling's neighbours are the number of such pairs that an atom of its first site has, on average.", "With the same couplings, quantum spins S would have mean-field and Curie–Weiss temperatures (S + 1)/S times as large as these classical ones.", "With a U the couplings and magnons may still be too strong. Classical spins order too low, which can hide that in the temperature.", "The remaining notes are on the crystal's structure and ground state.", "In our tests on five chlorides and bromides, the gap in r²SCAN with a U was up to 1.5 eV too narrow. We have tested no fluoride, whose gap may be several eV too narrow.", "r²SCAN+U can choose the wrong magnetic order, or give one to a crystal that really has none."], "caution": "Some of these results are doubtful; see the notes after them.", "structure": {"cell": {"a": 5.725, "c": 4.534}, "sites": [["K", "1a", 0, 0, 0], ["Ba", "1b", "1/3", "2/3", 0.4419], ["V", "1c", "2/3", "1/3", 0.7357], ["F", "3d", 0.4985, 0.5015, 0.9564], ["F", "3d", 0.8291, 0.1709, 0.4962]], "relaxed_in": "r²SCAN+U (U = 1 eV on V)", "starting_structure": "a calculated one from the Alexandria database"}, "values": {"curie_temperature_K": null, "mean_field_temperature_K": null, "curie_weiss_temperature_K": -0.98, "model_keeps_the_order": false, "magnon_bandwidth_meV": null, "mean_spins_with_what_they_induce_μB": {"V": 2.0}, "chief_couplings": [{"pair": "V–V", "distance_Å": 4.53, "neighbours": 2, "J_meV": 0.02}, {"pair": "V–V", "distance_Å": 5.72, "neighbours": 6, "J_meV": -0.05}, {"pair": "V–V", "distance_Å": 7.3, "neighbours": 12, "J_meV": 0.0}, {"pair": "V–V", "distance_Å": 9.07, "neighbours": 2, "J_meV": 0.0}]}, "ground_state": {"method": "r²SCAN+U", "program": "dft", "energy_above_hull_meV_per_atom": 0, "magnetic_order": "ferromagnetic", "kind_of_order_is_decided_in_this_method": false}, "notes_on_the_results": {"notes": ["They are fitted to E = −Σ J e·e over pairs of unit vectors, so a positive J favours parallel spins. There are 4 couplings, out to 9.1 Å, which take in those of longer bonds. The fit misses the energies by 0.00 meV per spin, where those energies span 0.24 meV per spin. One of the orders lies 0.20 meV per spin below the calculated order.", "All of one atom's couplings add up to: V −0.25 meV.", "Cooled in UppASD, the model ends in a spiral with a period of about 8.6 Å, 0.22 meV per spin below this order. In that state the V–V pairs at 5.72 Å that are parallel in this order have a mean cosine of −0.50, and the V–V pairs at 7.30 Å that are parallel in this order have a mean cosine of −0.50.", "In a classical Monte Carlo (UppASD) the cooled state orders at 0.39 K, against 0.73 K in mean field. Since that state isn't the collinear order that was calculated, neither of its temperatures is given as a value.", "The remaining notes are on the crystal's structure and ground state.", "The magnetic order is undecided, since the lowest states are too close to rank with confidence."]}, "run_times": {"this_property": ["r²SCAN+U single point, 6 runs (18 atoms, spin-polarised): from 23 s (48 k-points) to 57 s (40 k-points) on 4 vCPUs (Intel Xeon), summing to 4.0 min.", "r²SCAN+U single point, 8 runs (36 atoms, spin-polarised): from 10 s to 80 s (both of those: 24 k-points) on 16 vCPUs, summing to 4.4 min.", "UppASD, classical Heisenberg Monte Carlo temperature scan with the model's ground state (1 spin and 11 couplings per cell, supercells of some thousands of spins): 21 s on 16 vCPUs (AMD EPYC).", "Together these used 92 vCPU-minutes."]}}